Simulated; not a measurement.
{"formula": "K2U2VSe6", "space_group": "C2/m", "property": "electric field gradients and quadrupole couplings", "method": {"name": "r²SCAN+rVV10", "program": "dft", "known_error": "In our tests on 74 crystals, none a known magnet or with a U, 83 quadrupole couplings lay typically 10% from the measured ones, but small ones can be far off, and in four salts with nearly degenerate d orbitals Fe's Mössbauer splittings were mostly 1.6 to 3 times too large."}, "notes": ["The gradients are for atoms at rest. Vzz is the tensor's principal value of largest size. A coupling is the size of eQVzz/h, for the isotope's tabulated quadrupole moment Q (Stone, IAEA, INDC(NDS)-0833, 2021). A site's number counts its element's sites in the structure's order.", "Spin–orbit coupling is left out, which can move the gradients at and beside U. In our tests it moved some heavy elements' by next to nothing, and Bi's in Bi₂Se₃ by over half.", "The gradients are those of the magnetic state, whose order, uneven filling of the orbitals or slight distortion can give a site a gradient or an asymmetry that the structure's symmetry forbids. Where it makes a site's atoms differ, the largest is given. An NQR line leaves out the hyperfine field of that order, which would split it.", "The remaining notes are on the crystal's structure and ground state.", "A partly filled 5f shell has several states in r²SCAN, and a calculation can end in one that is up to 0.1 eV per atom above the lowest, with another gap and another ranking of the magnetic orders.", "The ground state's moments on uranium are the spins alone, without the orbital moments that spin–orbit coupling brings. The real moments on uranium, and their order, may be quite different, or they may vanish.", "r²SCAN puts the filled 5f levels of uranium too high and the empty ones too low, so the real gap may be much wider than r²SCAN's.", "With spin–orbit coupling a gap in r²SCAN+rVV10 is usually too narrow, so it needn't be nearer the real one than the gap without.", "r²SCAN+rVV10 can choose the wrong magnetic order, or give one to a crystal that really has none."], "caution": "The crystal's structure or ground state is in some doubt; see the notes after the results.", "structure": {"cell": {"a": 6.984, "b": 12.019, "c": 8.077, "beta": 107.05}, "sites": [["K", "4g", 0, 0.1699, 0], ["U", "4h", 0, 0.3324, 0.5], ["V", "2c", 0, 0, 0.5], ["Se", "4i", 0.2493, 0, 0.2997], ["Se", "8j", 0.2297, 0.1581, 0.701]], "relaxed_in": "r²SCAN+rVV10", "starting_structure": "a calculated one from the Alexandria database"}, "values": {"sites": {"K": {"Vzz_1e21_V_per_m2": -1.65, "asymmetry": 0.1, "isotope": "39K", "quadrupole_coupling_size_MHz": 2.41, "highest_NQR_line_MHz": 1.21}, "U": {"Vzz_1e21_V_per_m2": null}, "V": {"Vzz_1e21_V_per_m2": -2.02, "asymmetry": 0.08, "Vzz_axis": "at 49° to its shortest bond (to Se)", "isotope": "51V", "quadrupole_coupling_size_MHz": 2.53, "highest_NQR_line_MHz": 0.543}, "Se1": {"Vzz_1e21_V_per_m2": 6.0, "asymmetry": 0.24}, "Se2": {"Vzz_1e21_V_per_m2": 6.13, "asymmetry": 0.19}}}, "ground_state": {"method": "r²SCAN+rVV10", "program": "dft", "energy_above_hull_meV_per_atom": 36, "magnetic_order": "ferromagnetic", "kind_of_order_is_decided_in_this_method": false}, "notes_on_the_results": {"notes": ["In 10²¹ V/m², Vzz comes out as +6.78 (asymmetry 0.18) at U. That isn't given as a value, since the f shell may be partly filled, and this calculation can't be relied on for which of its orbitals are filled.", "By Löwdin's projections, V's d orbitals hold 3.69 electrons, and dxy + dx²−y² − (dxz + dyz)/2 − dz² is −0.12, with z along the axis of Vzz. These counts move charge from anions to cations, so they compare only between sites with like neighbours, and to about 0.03 electron. A positive imbalance makes Vzz more positive, but uneven p orbitals, which aren't counted, often outweigh it.", "The remaining notes are on the crystal's structure and ground state.", "The magnetic order is undecided, since the lowest states are too close to rank with confidence."]}, "run_times": {"this_property": ["r²SCAN+rVV10 single point with electric field gradients (11 atoms, 168 k-points, spin-polarised): 88 s on 16 vCPUs (Intel Xeon).", "r²SCAN+rVV10 single point (11 atoms, 168 k-points, spin-polarised): 52 s on 16 vCPUs (AMD EPYC).", "Together these used 37 vCPU-minutes."]}}